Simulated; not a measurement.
{"formula": "AuGaSn", "space_group": "F-43m", "property": "Mössbauer parameters", "of": {"nucleus": "197Au"}, "method": {"name": "r²SCAN", "program": "dft", "known_error": "In our tests on ten salts, and no alloy, its splittings missed the measured ones by 0.4 mm/s on average, and by as much where they were small."}, "notes": ["The parameters are for atoms at rest. They are calculated with harder PAW data than usual. Velocities are for the γ ray of 77.3 keV.", "The line was fitted to shifts from −1.47 to +2.45 mm/s, so one outside that range may be further off.", "The values leave out spin–orbit coupling.", "The remaining notes are on the crystal's structure and ground state.", "r²SCAN puts grey tin, the reference for Sn, about 0.1 eV per atom too far below white tin, the metal (against the real difference in Mehl et al., arXiv:2010.07168). So a metal's formation energy can be about 0.1 eV too high for each Sn atom, as our fit to measured intermetallics also finds, with a wide scatter. That changes its energy above the hull only where elemental Sn is a competing phase."], "values": {"sites": {"Au": {"isomer_shift_mm_per_s": null, "quadrupole_splitting_mm_per_s": 0}}}, "structure": {"cell": {"a": 6.423}, "sites": [["Au", "4a", 0, 0, 0], ["Ga", "4c", 0.25, 0.25, 0.25], ["Sn", "4d", 0.75, 0.75, 0.75]], "relaxed_in": "r²SCAN", "starting_structure": "a calculated one from the Open Quantum Materials Database"}, "ground_state": {"method": "r²SCAN", "program": "dft", "energy_above_hull_meV_per_atom": 51, "magnetic_order": "none"}, "notes_on_the_results": {"notes": ["At Au the isomer shift comes out as +3.33 mm/s.", "By Löwdin's projections, Au's d orbitals hold 9.54 electrons. These counts move charge from anions to cations, so they compare only between sites with like neighbours, and to about 0.03 electron.", "The isomer shift is against a source in Pt, from the density at the nucleus by a straight line that is fitted to the measured shifts of 12 sites. It misses those by nearly a fifth of their range, so the shift isn't given as a value."]}, "run_times": {"this_property": ["r²SCAN single point with electric field gradients, 2 runs (3 atoms, 800 eV cutoff): 31 s (18×18×18 k-mesh) and 78 s (25×25×25 k-mesh) on 4 vCPUs (AMD EPYC).", "r²SCAN single point (3 atoms, 15×15×15 k-mesh): 12 s on 4 vCPUs (AMD EPYC).", "Together these used 8.1 vCPU-minutes."]}}